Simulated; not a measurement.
{"formula": "Ta3Ni2Pt3", "space_group": "Immm", "property": "plasma frequency and Fermi velocity", "method": {"name": "r²SCAN", "program": "The DFT code and BoltzTraP2 26.3.1", "known_error": "In our tests on 28 metals, its plasma frequencies missed the measured ones by 13% in the median and were mostly too high, most of all in the magnets Fe and FeSn, at 1.7 and 2.6 times the measured."}, "notes": ["BoltzTraP2 interpolated the bands from 711 irreducible k-points. The sums over the Fermi surface are at 300 K, without spin–orbit coupling. The plasma frequency is Drude's, unscreened. All electrons are taken to have one mean free path λ, which isn't calculated. Correlations that make electrons heavier are left out."], "values": {"plasma_frequency_eV": 4.42, "rms_fermi_velocity_1e5_m_per_s": 3.74, "resistivity_times_mean_free_path_1e-16_ohm_m2": 10.6, "lowest_plasma_frequency_eV": 3.32, "highest_plasma_frequency_eV": 5.71, "resistivity_times_mean_free_path_along_best_axis_1e-16_ohm_m2": 6.99, "resistivity_times_mean_free_path_along_worst_axis_1e-16_ohm_m2": 17.5}, "structure": {"cell": {"a": 3.931, "b": 3.964, "c": 15.177}, "sites": [["Ta", "2a", 0, 0, 0], ["Ta", "4j", 0.5, 0, 0.1391], ["Ni", "4i", 0, 0, 0.2505], ["Pt", "2c", 0.5, 0.5, 0], ["Pt", "4j", 0.5, 0, 0.3692]], "relaxed_in": "r²SCAN", "starting_structure": "a calculated one from the Alexandria database"}, "ground_state": {"method": "r²SCAN", "program": "dft", "energy_above_hull_meV_per_atom": 85, "magnetic_order": "none"}, "notes_on_the_results": {"notes": ["The plasma frequency is 5.71 eV along b, 3.88 along a and 3.32 along c, with a root mean square of 4.42. On their own k-mesh, these sums have 0.79 states per eV and atom at the Fermi level.", "The resistivity times λ is 6.99 × 10⁻¹⁶ Ω m² along b, 12.2 along a and 17.5 along c, with a harmonic mean of 10.6."]}, "run_times": {"this_property": ["r²SCAN single point with band energies (8 atoms, 392 k-points, bands at 110 k-points): 17 s on 4 vCPUs (AMD EPYC).", "r²SCAN single point with band energies, 4 runs (8 atoms, 392 k-points): from 14 s (bands at 278 k-points) to 27 s (bands at 711 k-points) on 16 vCPUs (Intel Xeon), summing to 74 s.", "BoltzTraP2, band interpolation and Boltzmann transport, 3 runs (8 atoms, 7 bands): from 5 s (110 irreducible k-points) to 11 s (711 irreducible k-points) on 4 vCPUs (AMD EPYC), summing to 23 s.", "Together these used 22 vCPU-minutes."]}}